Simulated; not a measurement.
{"formula": "Ag2CrO4", "space_group": "Pnma", "property": "orbital make-up of the electronic states", "method": {"name": "r²SCAN, with Löwdin's projections of the states", "program": "our DFT code", "known_error": "In our tests on 61 crystals, our DFT code and VASP agreed within 0.05 eV on a centre and 1 point on a share nine times in ten, but another choice of orbitals often changes a share by 10 to 60% of itself, and typically moves a centre by 0.1 eV, or by 0.3 for an early metal's d and 0.7 for a metal's p."}, "notes": ["Our DFT code projects the states on free atoms' orbitals, made orthogonal by Löwdin's method, and our own script averages over energy, so counts and shares are approximate.", "A shell's centre is the mean energy of the middle 80% of its filled states, over all its element's atoms, and its marks are the means around their 10% and 90% points. Its count includes its share of the bonds, so a formally empty shell has one too.", "What a shell has below the lowest energy that is counted, as in the 2s bands of N, O and F, is left out, so its count can be short.", "Energies are from the valence-band top, and states are counted down to −12 eV. A shell may have gaps between its marks, so its centre is a mean and needn't be a level. Weight in a distant band can pull a mark far out, and the centre too.", "The shares of the highest filled and the lowest empty state are means over any states that are degenerate with them. Those within 0.3 eV can differ, since a flatter band nearby can outweigh that state.", "The rest of the states lies in shells that aren't named, such as most elements' outer s, or in no orbital, as between the atoms. Most metals' empty p shells aren't projected on, so their neighbours' counts and shares take in part of that weight.", "The remaining notes are on the crystal's structure and ground state.", "The gap in r²SCAN is typically 20 to 30% too narrow, by our tests."], "structure": {"cell": {"a": 10.028, "b": 6.942, "c": 5.51}, "sites": [["Ag", "4a", 0, 0, 0], ["Ag", "4c", 0.1355, 0.25, 0.5086], ["Cr", "4c", 0.3176, 0.25, 0.0223], ["O", "4c", 0.1534, 0.25, 0.0782], ["O", "4c", 0.3496, 0.25, 0.729], ["O", "8d", 0.1152, 0.5566, 0.6482]], "relaxed_in": "r²SCAN", "starting_structure": "a measured one from the Crystallography Open Database"}, "values": {"filled_shells": {"Ag 4d": {"electrons_per_atom": 9.8, "centre_eV": -2.02, "lower_mark_eV": -4.2, "upper_mark_eV": -0.8}, "Cr 3d": {"electrons_per_atom": 4.0, "centre_eV": -4.86, "lower_mark_eV": -5.9, "upper_mark_eV": -1.6}, "O 2p": {"electrons_per_atom": 4.8, "centre_eV": -3.85, "lower_mark_eV": -5.6, "upper_mark_eV": -1.1}}, "shares_within_0.3_eV_of_the_valence_band_top_percent": {"Ag 4d": 53, "O 2p": 41, "Cr 3d": 4, "the rest": 3}, "shares_within_0.3_eV_of_the_conduction_band_bottom_percent": {"Cr 3d": 52, "O 2p": 32, "Ag 4d": 3, "the rest": 13}, "shares_of_the_highest_filled_state_percent": {"Ag 4d": 57, "O 2p": 38, "Cr 3d": 2, "the rest": 3}, "shares_of_the_lowest_empty_state_percent": {"Cr 3d": 54, "O 2p": 30, "Ag 4d": 1, "the rest": 14}}, "ground_state": {"method": "r²SCAN", "program": "our DFT code", "energy_above_hull_meV_per_atom": 0, "magnetic_order": "none"}, "run_times": {"this_property": ["Our DFT code, r²SCAN single point with density of states (28 atoms, 60 k-points, 480-point k-mesh for the density of states): 53 s on 16 vCPUs (AMD EPYC)."]}}